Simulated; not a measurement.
{"formula": "La2IrAu3Ge4", "space_group": "P4mm", "property": "electron–phonon coupling and superconductivity", "method": {"name": "Harmonic phonons and their coupling to the electrons by linear response in r²SCAN, without spin–orbit coupling, and then the isotropic Eliashberg equations, with an assumed μ* of 0.13, the conventional value (arXiv:cond-mat/9604124), which we take at the phonons' root mean square energy", "program": "dft", "known_error": "In our tests on 39 superconductors it gave 0.3 to 5.5 times the measured transition temperature, and typically 1.3 times, on 20 its λ was typically 1.5 times the value inferred from experiment, and a few metals that hardly superconduct, or don't, got transitions of up to 12 K."}, "notes": ["The mesh of phonons stands for a supercell 13 Å wide. The electrons' smearing of 0.4 eV, with which the phonons were calculated, can hide a weak charge-density wave. For the sums over the Fermi surface, the phonons and their coupling were interpolated onto a much denser mesh.", "Spin–orbit coupling is left out, which may matter with Ir and Au.", "Our own script gets the gap at 0 K, which is Δ and not 2Δ, from the isotropic transition by Mitrović's fit, the coherence length from that gap, and the penetration depth from λ and the plasma energy, as means over directions for a crystal without defects."], "caution": "Some of these results are doubtful; see the notes after them.", "values": {"electron_phonon_coupling_lambda": 0.47, "lambda_by_the_element_that_moves": {"La": 0.08, "Ir": 0.04, "Au": 0.2, "Ge": 0.15}, "three_lowest_branches_share_of_lambda_percent": 22, "most_strongly_coupled_share_of_the_zone_that_gives_half_of_lambda_percent": 43, "superconducting_temperature_K": 0.51, "superconducting_temperature_at_other_mu_star_K": {"0.10": 0.94, "0.16": 0.24}, "superconducting_temperature_anisotropic_K": 0.52, "superconducting_temperature_by_mcmillans_formula_K": 0.61, "superconducting_temperature_by_allen_and_dynes_formula_K": 0.62, "superconducting_gap_meV": 0.078, "london_penetration_depth_nm": 55, "coherence_length_nm": 1300, "sommerfeld_coefficient_with_phonon_enhancement_mJ_per_K2_per_mol_of_formula_units": 11, "states_of_both_spins_at_fermi_level_per_eV_per_atom": 0.32, "plasma_energy_eV": 4.4, "root_mean_square_fermi_speed_1e6_m_per_s": 0.69, "coupling_weighted_logarithmic_mean_phonon_energy_meV": 9.8, "coupling_weighted_root_mean_square_phonon_energy_meV": 13, "lambda_times_mean_square_phonon_energy_meV2": 83, "phonon_energy_below_which_half_of_lambda_lies_meV": 9.5, "highest_phonon_energy_meV": 30}, "structure": {"cell": {"a": 4.461, "c": 10.261}, "sites": [["La", "1a", 0, 0, 0], ["La", "1b", 0.5, 0.5, 0.4898], ["Ir", "1a", 0, 0, 0.3552], ["Au", "1b", 0.5, 0.5, 0.117], ["Au", "2c", 0.5, 0, 0.7392], ["Ge", "1a", 0, 0, 0.5909], ["Ge", "1b", 0.5, 0.5, 0.8729], ["Ge", "2c", 0.5, 0, 0.2501]], "relaxed_in": "r²SCAN", "starting_structure": "a guess, made by putting other elements into another crystal's structure, and relaxing or resizing it with learned potentials"}, "ground_state": {"method": "r²SCAN", "program": "dft", "energy_above_hull_meV_per_atom": 0, "magnetic_order": "none"}, "notes_on_the_results": {"notes": ["The anisotropic transition temperature is from equations that let the gap vary over the Fermi surface, and follow the density of states away from the Fermi level. At a quarter of that temperature, the middle 90% of the states at the Fermi level have gaps of 0.063 to 0.093 meV, a spread of 38% of their mean. With a transition under 1 K, that spread is unsure, and isn't among the values.", "With an eighth of the points on the mesh for the Fermi surface, λ comes out within 1%, and the transition within 0.1 K. The full mesh's density of states is within 3% of the converged one. The phonons' own mesh wasn't refined. At q = (0, 0, 0.5), q = (0.5, 0, 0.5) and q = (0.5, 0.5, 0.5) in the reciprocal axes of the cell that is given, where a distortion would double the primitive cell, the phonons are merely interpolated, so an instability there could be missed."]}, "run_times": {"this_property": ["r²SCAN single point, 2 runs (10 atoms): 9 s (75 k-points) and 44 s (432 k-points) on 4 vCPUs (Intel Xeon).", "r²SCAN relaxation (10 atoms, 196 k-points, 2 steps): 10 s on 16 vCPUs (Intel Xeon).", "r²SCAN DFPT electron–phonon coupling with its ground state, Boltzmann resistivity and Eliashberg equations (10 atoms, 216 k-points, 8-point q-mesh, 4,096-point fine k- and q-mesh): 31 min on 60 vCPUs (Intel Xeon).", "Together these used 32 vCPU-hours."]}}